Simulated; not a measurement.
{"material": "amorphous SiO₂/largely crystalline HfO₂ with an oxide layer of 75% Al and 25% Ac", "family": "dipole layers between amorphous silica and largely crystalline hafnia", "design": {"dopant": "Ac", "codopant": "Al", "share": 75}, "added_cations_1e14_per_cm2": {"Ac": 1.81, "Al": 5.44}, "method": "Learned potentials made this structure. NEP89 quenched the two films, and PET-MAD relaxed them, and then, with every mass set to 25 u, melted the middle of the stack at 5000 K, held it at 3200 K for 4.5 ps, cooled it to 1400 K in 9 ps and then to 100 K, and relaxed it. r²SCAN at 500 eV (PAW, Γ point, dipole correction) then relaxed it for up to 12 steps, towards 0.12 eV/Å. Atoms tagged 0 stayed where the potentials put them, and those tagged 2 moved as one body. The undoped stacks' and crystalline oxides' values were calculated beforehand in the DFT code, with the same PAW files. A threshold shift is the vacuum step of a blank, which is the same stack with a layer of HfO₂, less this stack's.", "check_against_measurements": "This method missed its check: for six elements, differences between mean shifts were 0.32 V off, where 0.25 was allowed and predicting no change gives 0.44. That supports a large change's direction, and not its size. The other quantities are unchecked. No measured shift was compared for Ac. Measured with Al alone, in other stacks: +40 mV for each 10¹⁴/cm² (Suarez-Segovia et al., IEEE Electron Device Letters), and +0.12 V for 0.56 nm of its oxide (Zheng et al., IEEE Transactions on Electron Devices, 2022).", "limits": "There is no silicon channel, gate metal or fixed charge, and the layer was put at the interface by hand. The potentials have no explicit long-range electrostatics. PET-MAD's energies favour large dipoles more than r²SCAN's do, so it probably exaggerates differences between layers. The slab's free faces can set its gap. The melt's height is fixed by an assumed volume for each oxide, which the added thickness mostly repeats.", "note": "This is one small glass. Its step scatters from glass to glass by 0.6 to 1.2 V, depending on the layer, so only the mean of many is a prediction. A state's shares are as the DFT code divides it among the atoms, and another division would give other shares.", "zero_of_the_shifts": "The blank only adds HfO₂ to HfO₂, which should shift nothing, yet its vacuum step lies 0.26 ± 0.05 V from that of the stack with no layer, for an unknown cause. So the zero of these shifts is unsure by about that much, and those from the blank were mostly more negative than the measured ones. This layer's mean shift is negative from the blank and positive from the stack with no layer, so the calculation doesn't show which way it moves a threshold.", "threshold_shift_of_all_cells_V": {"mean": -0.082, "standard_error": 0.082, "cells": 128, "mean_from_the_stack_with_no_layer": 0.183}, "r2SCAN": {"vacuum_step_hafnia_less_silica_eV": -0.067, "slab_gap_eV": 3.563, "highest_filled_state_shares": {"O": 0.95, "Si": 0.02, "Hf": 0.0, "Al": 0.01, "Ac": 0.01}, "lowest_empty_state_shares": {"O": 0.67, "Si": 0.32, "Hf": 0.0, "Al": 0.0, "Ac": 0.0}, "threshold_shift_V": -0.901, "largest_force_left_eV_per_angstrom": 0.064, "dopants": {"Ac": {"effective_coordination_number": 4.64, "oxygen_bond_angstrom": 2.48, "share_of_its_oxygens_on_Si": 0.4, "share_of_its_oxygens_on_Hf": 0.4}, "Al": {"effective_coordination_number": 3.84, "oxygen_bond_angstrom": 1.769, "share_of_its_oxygens_on_Si": 0.39, "share_of_its_oxygens_on_Hf": 0.44}}, "Si_O_Si_bridges": 42, "oxygens_on_one_Si": 11, "O_O_bonds": 0}, "structure_from_the_learned_potentials": {"cell_angstrom": [10.5, 10.5, 29.0], "elements": "O O O Si O O Si O O Si Si Si O O Si Si O Si O Si O Si Si Si O O Si O Si O O O Si Si O O Si O O Si O O Si O O O O O O O O O O Si O Si Si O O Si O O O O O O O O Si O O O O Hf Hf O O O O O O O O Hf Hf O O Hf O O O Hf O O O O Hf Hf O O O O Hf O Hf O O O Hf O Hf Hf O O O O O Hf Hf Hf O O O Hf Hf O O Hf O Hf O O O Hf O Hf O O O O Hf O Hf O O Al O O O O Al O O Ac O O Al Al Al O O Al Ac O", "tags": "01101111001111000100001000001101110101111011110100001100111001111000101021211221222121121211111111222211122221221211122112212211122222112112221111111111111111111111", "positions_angstrom": [[9.99, 1.163, 5.414], [6.416, 0.128, 13.659], [3.397, 5.768, 13.068], [6.334, 0.602, 7.204], [10.302, 8.237, 9.337], [9.936, 1.883, 16.637], [9.717, 0.241, 16.421], [0.498, 9.28, 11.489], [8.33, 4.993, 7.906], [7.31, 4.896, 9.17], [0.006, 1.667, 9.307], [3.75, 7.878, 9.505], [8.338, 9.399, 10.626], [0.292, 2.896, 10.311], [10.016, 8.405, 7.794], [2.273, 7.023, 7.024], [2.165, 5.665, 6.126], [9.409, 6.022, 12.714], [5.89, 4.426, 8.49], [10.462, 2.546, 6.203], [2.137, 4.033, 8.195], [7.879, 7.685, 5.98], [3.236, 1.291, 13.136], [8.198, 4.75, 6.29], [9.816, 9.944, 7.294], [5.176, 10.099, 6.652], [4.969, 8.501, 6.874], [7.59, 0.715, 6.185], [6.209, 1.328, 12.607], [8.378, 4.046, 10.124], [8.616, 7.689, 7.418], [4.623, 1.53, 12.336], [9.95, 4.254, 10.532], [9.697, 8.548, 10.806], [2.608, 6.528, 8.549], [6.973, 6.144, 10.179], [9.007, 10.452, 5.969], [2.522, 2.694, 13.434], [2.756, 4.802, 10.634], [7.741, 0.281, 10.016], [2.436, 0.294, 12.049], [3.49, 7.952, 6.429], [6.593, 5.902, 11.788], [9.362, 7.225, 11.597], [9.031, 1.162, 9.641], [6.807, 0.977, 11.099], [8.546, 9.016, 5.217], [8.38, 10.464, 15.64], [6.987, 0.029, 8.569], [0.841, 7.789, 7.073], [8.214, 6.169, 5.447], [1.482, 3.083, 5.842], [4.087, 6.947, 10.717], [3.884, 5.518, 11.554], [6.249, 7.796, 6.136], [5.566, 3.624, 7.091], [1.884, 5.105, 9.343], [7.869, 5.463, 12.682], [1.159, 0.564, 9.623], [2.477, 4.132, 6.61], [10.492, 2.224, 7.786], [3.036, 9.308, 16.615], [5.883, 6.992, 12.743], [2.787, 9.086, 9.921], [5.342, 4.803, 11.569], [5.664, 2.043, 7.404], [4.088, 3.887, 6.463], [4.992, 8.235, 8.463], [1.742, 10.099, 10.8], [6.736, 4.058, 6.043], [0.319, 5.34, 9.58], [9.41, 3.754, 5.86], [3.545, 0.453, 21.769], [8.783, 0.497, 19.694], [2.132, 5.709, 22.254], [4.089, 7.277, 15.113], [2.437, 9.21, 20.114], [8.753, 2.211, 23.734], [8.755, 9.207, 23.735], [2.417, 5.715, 20.086], [1.017, 0.46, 21.969], [6.268, 3.961, 21.969], [0.695, 9.21, 23.781], [6.346, 5.678, 18.47], [10.049, 0.459, 23.361], [7.719, 3.789, 18.015], [2.316, 7.475, 18.269], [2.133, 9.209, 22.254], [4.89, 2.214, 19.779], [8.754, 5.711, 23.736], [1.868, 0.486, 18.388], [9.01, 3.884, 19.679], [10.338, 7.444, 17.978], [10.154, 5.641, 19.812], [5.068, 7.392, 17.842], [4.882, 9.342, 19.515], [3.726, 7.513, 19.654], [6.033, 2.21, 18.042], [8.796, 7.454, 21.777], [3.503, 9.207, 23.727], [8.797, 0.455, 21.778], [0.694, 2.21, 23.782], [0.996, 9.135, 18.458], [7.589, 7.361, 18.2], [1.118, 5.788, 18.239], [6.269, 0.462, 21.969], [3.543, 3.957, 21.771], [1.015, 3.959, 21.966], [4.796, 7.459, 23.356], [7.605, 5.571, 20.066], [7.385, 9.211, 22.262], [2.131, 2.211, 22.254], [10.284, 4.098, 17.792], [5.942, 2.21, 23.782], [4.953, 5.792, 19.876], [0.49, 9.809, 16.026], [4.356, 1.021, 17.629], [4.796, 0.459, 23.354], [10.049, 3.959, 23.36], [1.163, 2.401, 18.137], [2.157, 2.059, 16.395], [1.018, 7.459, 21.968], [6.27, 7.461, 21.971], [3.751, 3.998, 19.66], [4.796, 3.959, 23.355], [5.943, 5.709, 23.783], [5.104, 4.1, 17.96], [6.481, 9.087, 18.34], [5.4, 4.714, 14.778], [7.383, 2.211, 22.261], [3.501, 2.208, 23.725], [3.503, 5.711, 23.726], [0.696, 5.708, 23.781], [10.048, 7.459, 23.36], [1.535, 5.823, 16.216], [9.096, 7.418, 19.648], [3.545, 7.455, 21.77], [7.663, 2.249, 20.159], [7.662, 9.167, 20.087], [8.794, 3.958, 21.778], [7.384, 5.71, 22.263], [5.943, 9.212, 23.782], [3.578, 0.56, 19.574], [9.666, 10.272, 18.002], [6.842, 2.674, 13.197], [6.701, 0.291, 15.345], [10.11, 2.12, 19.532], [10.202, 4.77, 12.023], [10.237, 9.098, 20.026], [3.468, 0.51, 14.553], [4.919, 6.25, 14.002], [2.366, 2.324, 20.04], [10.161, 6.568, 13.99], [2.963, 4.014, 15.267], [8.244, 4.056, 15.33], [5.895, 9.467, 16.354], [9.026, 3.455, 16.679], [4.482, 8.36, 16.377], [6.733, 3.478, 14.723], [2.38, 4.058, 18.136], [7.169, 0.519, 18.324], [3.114, 0.558, 16.293], [1.409, 7.794, 14.94], [6.322, 2.033, 15.945]]}, "structure_after_r2SCAN": {"cell_angstrom": [10.5, 10.5, 29.0], "elements": "O O O Si O O Si O O Si Si Si O O Si Si O Si O Si O Si Si Si O O Si O Si O O O Si Si O O Si O O Si O O Si O O O O O O O O O O Si O Si Si O O Si O O O O O O O O Si O O O O Hf Hf O O O O O O O O Hf Hf O O Hf O O O Hf O O O O Hf Hf O O O O Hf O Hf O O O Hf O Hf Hf O O O O O Hf Hf Hf O O O Hf Hf O O Hf O Hf O O O Hf O Hf O O O O Hf O Hf O O Al O O O O Al O O Ac O O Al Al Al O O Al Ac O", "tags": "01101111001111000100001000001101110101111011110100001100111001111000101021211221222121121211111111222211122221221211122112212211122222112112221111111111111111111111", "positions_angstrom": [[9.99, 1.163, 5.414], [6.355, 0.214, 13.5], [3.429, 5.802, 13.003], [6.334, 0.602, 7.204], [10.31, 8.239, 9.328], [9.889, 1.987, 16.455], [9.687, 0.356, 16.196], [0.483, 9.264, 11.472], [8.33, 4.993, 7.906], [7.31, 4.896, 9.17], [0.019, 1.663, 9.302], [3.745, 7.885, 9.494], [8.328, 9.383, 10.618], [0.281, 2.89, 10.312], [10.016, 8.405, 7.794], [2.273, 7.023, 7.024], [2.165, 5.665, 6.126], [9.36, 6.017, 12.694], [5.89, 4.426, 8.49], [10.462, 2.546, 6.203], [2.137, 4.033, 8.195], [7.879, 7.685, 5.98], [3.248, 1.395, 12.968], [8.198, 4.75, 6.29], [9.816, 9.944, 7.294], [5.176, 10.099, 6.652], [4.969, 8.501, 6.874], [7.59, 0.715, 6.185], [6.15, 1.406, 12.453], [8.37, 4.043, 10.12], [8.616, 7.689, 7.418], [4.584, 1.549, 12.059], [9.939, 4.248, 10.544], [9.683, 8.527, 10.794], [2.608, 6.528, 8.549], [6.987, 6.186, 10.112], [9.007, 10.452, 5.969], [2.545, 2.807, 13.189], [2.749, 4.779, 10.615], [7.762, 0.271, 9.993], [2.401, 0.293, 12.021], [3.49, 7.952, 6.429], [6.584, 5.938, 11.71], [9.351, 7.165, 11.507], [9.064, 1.117, 9.604], [6.847, 1.055, 11.006], [8.546, 9.016, 5.217], [8.377, 10.596, 15.366], [6.987, 0.029, 8.569], [0.841, 7.789, 7.073], [8.214, 6.169, 5.447], [1.482, 3.083, 5.842], [4.076, 6.933, 10.677], [3.892, 5.501, 11.503], [6.249, 7.796, 6.136], [5.566, 3.624, 7.091], [1.87, 5.101, 9.341], [7.828, 5.456, 12.606], [1.169, 0.557, 9.59], [2.477, 4.132, 6.61], [10.492, 2.224, 7.786], [3.022, 9.459, 16.408], [5.896, 7.068, 12.621], [2.761, 9.071, 9.902], [5.359, 4.82, 11.481], [5.664, 2.043, 7.404], [4.088, 3.887, 6.463], [4.992, 8.235, 8.463], [1.723, 10.09, 10.776], [6.736, 4.058, 6.043], [0.309, 5.332, 9.582], [9.41, 3.754, 5.86], [3.474, 0.574, 21.516], [8.743, 0.617, 19.445], [2.061, 5.83, 22.001], [4.066, 7.419, 14.929], [2.374, 9.317, 19.869], [8.682, 2.332, 23.48], [8.684, 9.328, 23.482], [2.354, 5.843, 19.833], [0.946, 0.581, 21.716], [6.197, 4.082, 21.716], [0.624, 9.331, 23.528], [6.275, 5.816, 18.227], [9.978, 0.58, 23.108], [7.688, 3.912, 17.748], [2.268, 7.599, 17.996], [2.062, 9.33, 22.001], [4.832, 2.334, 19.586], [8.683, 5.832, 23.483], [1.819, 0.603, 18.181], [8.954, 4.021, 19.43], [10.294, 7.566, 17.741], [10.086, 5.767, 19.577], [5.013, 7.533, 17.62], [4.821, 9.466, 19.298], [3.655, 7.636, 19.402], [6.04, 2.338, 17.9], [8.725, 7.575, 21.523], [3.432, 9.328, 23.474], [8.726, 0.576, 21.525], [0.623, 2.331, 23.529], [0.948, 9.258, 18.217], [7.536, 7.486, 17.967], [1.073, 5.902, 18.004], [6.198, 0.583, 21.715], [3.472, 4.078, 21.518], [0.944, 4.08, 21.713], [4.725, 7.58, 23.102], [7.531, 5.676, 19.813], [7.314, 9.332, 22.008], [2.06, 2.332, 22.0], [10.242, 4.21, 17.58], [5.871, 2.331, 23.529], [4.888, 5.926, 19.634], [0.487, 9.959, 15.828], [4.332, 1.164, 17.434], [4.725, 0.58, 23.101], [9.978, 4.08, 23.107], [1.118, 2.516, 17.92], [2.084, 2.144, 16.186], [0.947, 7.58, 21.715], [6.198, 7.582, 21.717], [3.703, 4.119, 19.42], [4.725, 4.08, 23.102], [5.872, 5.83, 23.53], [5.074, 4.203, 17.763], [6.429, 9.209, 18.139], [5.468, 4.865, 14.689], [7.312, 2.332, 22.007], [3.43, 2.329, 23.471], [3.432, 5.832, 23.472], [0.625, 5.829, 23.527], [9.977, 7.58, 23.107], [1.509, 5.884, 16.018], [9.049, 7.55, 19.397], [3.474, 7.576, 21.516], [7.567, 2.38, 19.874], [7.608, 9.284, 19.855], [8.722, 4.079, 21.525], [7.313, 5.831, 22.009], [5.872, 9.333, 23.529], [3.528, 0.68, 19.347], [9.593, 10.35, 17.763], [6.716, 2.776, 13.044], [6.682, 0.416, 15.174], [10.04, 2.238, 19.307], [10.184, 4.754, 12.04], [10.185, 9.226, 19.794], [3.574, 0.716, 14.41], [4.944, 6.362, 13.905], [2.304, 2.448, 19.804], [10.05, 6.658, 13.945], [2.964, 4.107, 15.114], [8.302, 4.12, 15.052], [5.882, 9.592, 16.153], [9.004, 3.558, 16.455], [4.456, 8.52, 16.164], [6.738, 3.585, 14.566], [2.343, 4.164, 17.903], [7.142, 0.616, 18.082], [3.108, 0.697, 16.109], [1.38, 7.9, 14.799], [6.35, 2.152, 15.783]]}, "run_times": ["melt and quench of 2 cells with the learned potential PET-MAD, 64 runs (164 atoms): 2,962 to 7,570 s each on 4 vCPUs (AMD EPYC).", "r²SCAN relaxation, 128 runs (164 atoms): 256 to 1,338 s each on 16 vCPUs (AMD EPYC, Intel Xeon).", "HSE06 single point, 4 runs (164 atoms): 573 to 1,251 s each on 16 vCPUs (AMD EPYC, Intel Xeon)."]}